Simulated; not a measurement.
{"formula": "Ni2Ir", "space_group": "C2/m", "property": "electric field gradients and quadrupole couplings", "method": {"name": "r²SCAN", "program": "our DFT code", "known_error": "These runs use our DFT code's usual PAW data, as the ground state did."}, "notes": ["The gradients are for atoms at rest. Vzz is the tensor's principal value of largest size. A coupling is the size of eQVzz/h, for the isotope's tabulated quadrupole moment Q (Stone, IAEA, INDC(NDS)-0833, 2021). A site's number counts its element's sites in the structure's order.", "Spin–orbit coupling is left out, which can move the gradients at and beside Ir. In our tests it moved some heavy elements' by next to nothing, and Bi's in Bi₂Se₃ by over half.", "The gradients are those of the magnetic state, whose order, uneven filling of the orbitals or slight distortion can give a site a gradient or an asymmetry that the structure's symmetry forbids. Where it makes a site's atoms differ, the largest is given. An NQR line leaves out the hyperfine field of that order, which would split it.", "The remaining notes are on the crystal's structure and ground state.", "r²SCAN can give a metal moments that are too large, or that the real one lacks, and can choose the wrong order."], "caution": "Some of these results are doubtful; see the notes after them.", "structure": {"cell": {"a": 12.572, "b": 2.617, "c": 4.401, "beta": 96.4}, "sites": [["Ni", "4i", 0.0852, 0, 0.3618], ["Ni", "4i", 0.251, 0, 0.7466], ["Ir", "4i", 0.4128, 0, 0.144]], "relaxed_in": "r²SCAN", "starting_structure": "a calculated one from the Alexandria database"}, "values": {"sites": {"Ni1": {"Vzz_1e21_V_per_m2": 1.75, "asymmetry": 0.66, "isotope": "61Ni", "quadrupole_coupling_size_MHz": 6.87, "highest_NQR_line_MHz": 3.68}, "Ni2": {"Vzz_1e21_V_per_m2": 1.33, "asymmetry": 0.39, "isotope": "61Ni", "quadrupole_coupling_size_MHz": 5.21, "highest_NQR_line_MHz": 2.67}, "Ir": {"Vzz_1e21_V_per_m2": -2.7, "asymmetry": 0.47, "Vzz_axis": "along b (towards a neighbouring Ir)", "isotope": "191Ir", "quadrupole_coupling_size_MHz": 53.3, "highest_NQR_line_MHz": 27.6}}}, "ground_state": {"method": "r²SCAN", "program": "our DFT code", "energy_above_hull_meV_per_atom": 59, "magnetic_order": "ferromagnetic"}, "notes_on_the_results": {"notes": ["By Löwdin's projections in our DFT code, Ir's d orbitals hold 8.02 electrons, and dxy + dx²−y² − (dxz + dyz)/2 − dz² is +0.11, with z along the axis of Vzz. These counts move charge from anions to cations, so they compare only between sites with like neighbours, and to about 0.03 electron. A positive imbalance makes Vzz more positive, but uneven p orbitals, which aren't counted, often outweigh it.", "The gradient at Ir is less sure than the known error says.", "The gradient at Ni1 and Ni2 is less sure than the known error says. In our repeats of gradients over 0.3 × 10²¹ V/m² that passed our other checks, our DFT code's and VASP's sizes differed by over a quarter at 17 of 48 sites of Ni, against 4% of the sites of most other elements.", "At Ni1 and Ni2, a coarser mesh of k-points may change the gradient by up to a quarter, or by 0.04 × 10²¹ V/m² where it is small.", "The remaining notes are on the crystal's structure and ground state.", "Another structure of this formula, one from Alexandria in space group Cmcm, lies 12 meV per atom below the crystal."]}, "run_times": {"this_property": ["Our DFT code, r²SCAN single point with electric field gradients (6 atoms, 6,480 k-points, spin-polarised): 1.7 min on 16 vCPUs (AMD EPYC).", "Our DFT code, r²SCAN single point with electric field gradients on a coarser k-mesh as a check (6 atoms, 2,750 k-points, spin-polarised): 64 s on 16 vCPUs (Intel Xeon).", "Our DFT code, r²SCAN single point (6 atoms, 1,280 k-points, spin-polarised): 33 s on 16 vCPUs (AMD EPYC).", "Together these used 53 vCPU-minutes."]}}